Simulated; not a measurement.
{"material": "amorphous Ga₀.₇La₀.₃O₁.₅ on GaN", "family": "amorphous insulators on GaN and silicon carbide", "design": {"channel": "GaN", "host": "Ga", "guest": "La", "share": 0.3, "nitrogen": 0}, "what": "one periodic stack of amorphous Ga₀.₇La₀.₃O₁.₅ and GaN(0001), with two interfaces", "formula": "Ga152La14H18N120O78", "method": "Quenched from the melt with the learned potential PET-MAD, and partly relaxed in r²SCAN with the channel's inner planes held. The barriers use this stack's line-up, HSE06 edges for the channel, and dielectric-dependent PBE0 edges for the vibrating glass. The channel is two mirrored halves, whose backs are capped with hydrogen and face each other across a gap.", "check_against_measurements": {"summary": "Barriers for holes were compared with 18 photoemission values from three groups, mostly of simple oxides on GaN. A change of insulator within one group's values was 0.63 eV off, against 1.03 eV for predicting no change, but among the metal oxides alone it was hardly better than predicting no change. Barriers for electrons failed the same check (1.6 eV off, no better than no change), and oxynitrides, the interface's own dipole and the other properties are unchecked.", "properties": {"barrier for holes": {"bar": "missed, with an error in a change of 0.63 eV, where 0.5 was allowed and predicting no change gives 1.03", "least_change_taken_as_resolved": "0.65 eV"}}, "failed": {"barrier for electrons": "an error in a change of 1.63 eV, against a bar of 0.50 and 1.60 for predicting no change"}}, "known_limit": "Against 12 measured cases on GaN and SiC, ten of this method's conduction edges were within about 0.8 eV, as often high as low. MgO's was about 3 eV too low, and that of an oxide of Al and Ti 1.5 eV too high. So a change in the barrier for electrons between insulators was no better than predicting none.", "caveats": ["By our own rule, a cell is partly crystallised if its cations' strongest Bragg peak is over half a perfect crystal's. Glassy ones have 0.15 to 0.4 of it, and some lie between.", "The hybrid's gaps of these glasses can miss those of real films by about 2 eV either way. Silica's is 9.9 eV against a measured 8.9 (Afanas'ev and Stesmans, 2000), and MgO's barriers on GaN are 2.3 eV for holes and 0.1 for electrons, against a measured 1.2 and 2.8 (Supardan and colleagues, 2019)."], "against_photoemission": "This very pair wasn't compared. In the check's Ga₂O₃ on GaN, the insulator's conduction edge over the channel's valence edge is 0.38 eV below one group's measured value, and the barrier for holes is within 0.1 eV of one group's measured value. This design may miss by another amount.", "quench_ps": 13.8, "partly_crystallised": false, "strongest_bragg_peak_of_the_cations": 0.244, "barriers_ev": {"electrons": 0.692, "holes": 1.22}, "r2scan_gap_at_one_k_point_ev": 1.984, "largest_force_left_ev_angstrom": 0.092, "structure_from_learned_potential": {"lattice_angstrom": [[9.567, 5.524, 0.0], [-9.567, 5.524, 0.0], [0.0, 0.0, 47.0]], "sites_fractional": [["Ga", 0.9959, 0.4916, 0.5962], ["Ga", 0.1644, 0.8313, 0.5968], ["Ga", 0.9988, 0.9972, 0.5967], ["Ga", 0.1603, 0.3292, 0.5948], ["Ga", 0.331, 0.6681, 0.5953], ["Ga", 0.3321, 0.166, 0.5975], ["Ga", 0.4901, 0.4988, 0.599], ["Ga", 0.6709, 0.8369, 0.5978], ["Ga", 0.4975, 0.9978, 0.5969], ["Ga", 0.6667, 0.336, 0.5979], ["Ga", 0.8304, 0.6643, 0.5978], ["Ga", 0.8316, 0.1655, 0.5971], ["N", 0.1622, 0.6645, 0.5833], ["N", 0.3315, 0.9989, 0.5833], ["N", 0.1662, 0.1637, 0.5835], ["N", 0.3284, 0.4997, 0.5829], ["N", 0.5014, 0.8339, 0.5839], ["N", 0.4961, 0.335, 0.5846], ["N", 0.661, 0.6636, 0.5848], ["N", 0.8352, 0.0005, 0.5829], ["N", 0.6636, 0.1653, 0.584], ["N", 0.8318, 0.4992, 0.5833], ["N", 0.9979, 0.8307, 0.5835], ["N", 0.995, 0.328, 0.5815], ["Ga", 0.1654, 0.6661, 0.5416], ["Ga", 0.3332, 1.0, 0.5418], ["Ga", 0.1667, 0.1658, 0.5417], ["Ga", 0.3336, 0.5, 0.5415], ["Ga", 0.5009, 0.8338, 0.5419], ["Ga", 0.4994, 0.3339, 0.5425], ["Ga", 0.6659, 0.6661, 0.5427], ["Ga", 0.8337, 0.0004, 0.5418], ["Ga", 0.6666, 0.1668, 0.5422], ["Ga", 0.8328, 0.4999, 0.542], ["Ga", 0.9997, 0.8328, 0.5419], ["Ga", 0.999, 0.3325, 0.5409], ["N", 0.0, 0.5, 0.5281], ["N", 0.1667, 0.8333, 0.5281], ["N", 0.0, 0.0, 0.5281], ["N", 0.1667, 0.3333, 0.5281], ["N", 0.3333, 0.6667, 0.5281], ["N", 0.3333, 0.1667, 0.5281], ["N", 0.5, 0.5, 0.5281], ["N", 0.6667, 0.8333, 0.5281], ["N", 0.5, 0.0, 0.5281], ["N", 0.6667, 0.3333, 0.5281], ["N", 0.8333, 0.6667, 0.5281], ["N", 0.8333, 0.1667, 0.5281], ["Ga", 0.0, 0.5, 0.4865], ["Ga", 0.1667, 0.8333, 0.4865], ["Ga", 0.0, 0.0, 0.4865], ["Ga", 0.1667, 0.3333, 0.4865], ["Ga", 0.3333, 0.6667, 0.4865], ["Ga", 0.3333, 0.1667, 0.4865], ["Ga", 0.5, 0.5, 0.4865], ["Ga", 0.6667, 0.8333, 0.4865], ["Ga", 0.5, 0.0, 0.4865], ["Ga", 0.6667, 0.3333, 0.4865], ["Ga", 0.8333, 0.6667, 0.4865], ["Ga", 0.8333, 0.1667, 0.4865], ["N", 0.1667, 0.6667, 0.4728], ["N", 0.3333, 1.0, 0.4728], ["N", 0.1667, 0.1667, 0.4728], ["N", 0.3333, 0.5, 0.4728], ["N", 0.5, 0.8333, 0.4728], ["N", 0.5, 0.3333, 0.4728], ["N", 0.6667, 0.6667, 0.4728], ["N", 0.8333, 1.0, 0.4728], ["N", 0.6667, 0.1667, 0.4728], ["N", 0.8333, 0.5, 0.4728], ["N", 0.0, 0.8333, 0.4728], ["N", 1.0, 0.3333, 0.4728], ["Ga", 0.1667, 0.6667, 0.4312], ["Ga", 0.3333, 1.0, 0.4312], ["Ga", 0.1667, 0.1667, 0.4312], ["Ga", 0.3333, 0.5, 0.4312], ["Ga", 0.5, 0.8333, 0.4312], ["Ga", 0.5, 0.3333, 0.4312], ["Ga", 0.6667, 0.6667, 0.4312], ["Ga", 0.8333, 1.0, 0.4312], ["Ga", 0.6667, 0.1667, 0.4312], ["Ga", 0.8333, 0.5, 0.4312], ["Ga", 0.0, 0.8333, 0.4312], ["Ga", 1.0, 0.3333, 0.4312], ["N", 0.0, 0.5, 0.4176], ["N", 0.1667, 0.8333, 0.4176], ["N", 0.0, 0.0, 0.4176], ["N", 0.1667, 0.3333, 0.4176], ["N", 0.3333, 0.6667, 0.4176], ["N", 0.3333, 0.1667, 0.4176], ["N", 0.5, 0.5, 0.4176], ["N", 0.6667, 0.8333, 0.4176], ["N", 0.5, 0.0, 0.4176], ["N", 0.6667, 0.3333, 0.4176], ["N", 0.8333, 0.6667, 0.4176], ["N", 0.8333, 0.1667, 0.4176], ["Ga", 0.0, 0.5, 0.3759], ["Ga", 0.1667, 0.8333, 0.3759], ["Ga", 0.0, 0.0, 0.3759], ["Ga", 0.1667, 0.3333, 0.3759], ["Ga", 0.3333, 0.6667, 0.3759], ["Ga", 0.3333, 0.1667, 0.3759], ["Ga", 0.5, 0.5, 0.3759], ["Ga", 0.6667, 0.8333, 0.3759], ["Ga", 0.5, 0.0, 0.3759], ["Ga", 0.6667, 0.3333, 0.3759], ["Ga", 0.8333, 0.6667, 0.3759], ["Ga", 0.8333, 0.1667, 0.3759], ["N", 0.1667, 0.6667, 0.3623], ["N", 0.3333, 1.0, 0.3623], ["N", 0.1667, 0.1667, 0.3623], ["N", 0.3333, 0.5, 0.3623], ["N", 0.5, 0.8333, 0.3623], ["N", 0.5, 0.3333, 0.3623], ["N", 0.6667, 0.6667, 0.3623], ["N", 0.8333, 1.0, 0.3623], ["N", 0.6667, 0.1667, 0.3623], ["N", 0.8333, 0.5, 0.3623], ["N", 0.0, 0.8333, 0.3623], ["N", 1.0, 0.3333, 0.3623], ["H", 0.3333, 1.0, 0.3406], ["H", 0.1667, 0.1667, 0.3406], ["H", 0.3333, 0.5, 0.3406], ["H", 0.5, 0.8333, 0.3406], ["H", 0.6667, 0.6667, 0.3406], ["H", 0.6667, 0.1667, 0.3406], ["H", 0.8333, 0.5, 0.3406], ["H", 0.0, 0.8333, 0.3406], ["H", 1.0, 0.3333, 0.3406], ["Ga", 0.0053, 0.502, 0.001], ["Ga", 0.1725, 0.8331, 0.9985], ["Ga", 0.9966, 0.9938, 0.9993], ["Ga", 0.1692, 0.3298, 0.9988], ["Ga", 0.3354, 0.663, 0.9996], ["Ga", 0.3389, 0.1643, 0.0019], ["Ga", 0.5038, 0.4984, 0.0016], ["Ga", 0.6685, 0.8325, 0.0026], ["Ga", 0.5015, 0.9965, 0.0023], ["Ga", 0.6693, 0.3295, 0.0002], ["Ga", 0.8393, 0.6657, 0.0031], ["Ga", 0.8325, 0.1637, 0.0005], ["N", 0.1706, 0.6666, 0.0138], ["N", 0.3351, 0.9965, 0.0146], ["N", 0.1665, 0.1631, 0.013], ["N", 0.3336, 0.4949, 0.0133], ["N", 0.5, 0.8275, 0.0144], ["N", 0.5045, 0.3327, 0.0141], ["N", 0.6713, 0.6669, 0.0146], ["N", 0.8353, 0.9989, 0.0143], ["N", 0.6683, 0.1642, 0.0147], ["N", 0.8371, 0.4979, 0.0144], ["N", 0.0061, 0.8335, 0.0134], ["N", 0.0028, 0.3319, 0.0121], ["Ga", 0.1675, 0.6673, 0.0552], ["Ga", 0.3329, 0.9989, 0.0557], ["Ga", 0.1665, 0.1666, 0.0549], ["Ga", 0.3329, 0.4992, 0.0551], ["Ga", 0.4994, 0.8321, 0.0558], ["Ga", 0.501, 0.3331, 0.0556], ["Ga", 0.6671, 0.6667, 0.056], ["Ga", 0.8343, 0.0003, 0.0556], ["Ga", 0.667, 0.1665, 0.0557], ["Ga", 0.8337, 0.4992, 0.0558], ["Ga", 0.0019, 0.8344, 0.0552], ["Ga", 0.0007, 0.3333, 0.0548], ["N", 0.0, 0.5, 0.0689], ["N", 0.1667, 0.8333, 0.0689], ["N", 0.0, 0.0, 0.0689], ["N", 0.1667, 0.3333, 0.0689], ["N", 0.3333, 0.6667, 0.0689], ["N", 0.3333, 0.1667, 0.0689], ["N", 0.5, 0.5, 0.0689], ["N", 0.6667, 0.8333, 0.0689], ["N", 0.5, 0.0, 0.0689], ["N", 0.6667, 0.3333, 0.0689], ["N", 0.8333, 0.6667, 0.0689], ["N", 0.8333, 0.1667, 0.0689], ["Ga", 0.0, 0.5, 0.1105], ["Ga", 0.1667, 0.8333, 0.1105], ["Ga", 0.0, 0.0, 0.1105], ["Ga", 0.1667, 0.3333, 0.1105], ["Ga", 0.3333, 0.6667, 0.1105], ["Ga", 0.3333, 0.1667, 0.1105], ["Ga", 0.5, 0.5, 0.1105], ["Ga", 0.6667, 0.8333, 0.1105], ["Ga", 0.5, 0.0, 0.1105], ["Ga", 0.6667, 0.3333, 0.1105], ["Ga", 0.8333, 0.6667, 0.1105], ["Ga", 0.8333, 0.1667, 0.1105], ["N", 0.1667, 0.6667, 0.1241], ["N", 0.3333, 1.0, 0.1241], ["N", 0.1667, 0.1667, 0.1241], ["N", 0.3333, 0.5, 0.1241], ["N", 0.5, 0.8333, 0.1241], ["N", 0.5, 0.3333, 0.1241], ["N", 0.6667, 0.6667, 0.1241], ["N", 0.8333, 1.0, 0.1241], ["N", 0.6667, 0.1667, 0.1241], ["N", 0.8333, 0.5, 0.1241], ["N", 0.0, 0.8333, 0.1241], ["N", 1.0, 0.3333, 0.1241], ["Ga", 0.1667, 0.6667, 0.1658], ["Ga", 0.3333, 1.0, 0.1658], ["Ga", 0.1667, 0.1667, 0.1658], ["Ga", 0.3333, 0.5, 0.1658], ["Ga", 0.5, 0.8333, 0.1658], ["Ga", 0.5, 0.3333, 0.1658], ["Ga", 0.6667, 0.6667, 0.1658], ["Ga", 0.8333, 1.0, 0.1658], ["Ga", 0.6667, 0.1667, 0.1658], ["Ga", 0.8333, 0.5, 0.1658], ["Ga", 0.0, 0.8333, 0.1658], ["Ga", 1.0, 0.3333, 0.1658], ["N", 0.0, 0.5, 0.1794], ["N", 0.1667, 0.8333, 0.1794], ["N", 0.0, 0.0, 0.1794], ["N", 0.1667, 0.3333, 0.1794], ["N", 0.3333, 0.6667, 0.1794], ["N", 0.3333, 0.1667, 0.1794], ["N", 0.5, 0.5, 0.1794], ["N", 0.6667, 0.8333, 0.1794], ["N", 0.5, 0.0, 0.1794], ["N", 0.6667, 0.3333, 0.1794], ["N", 0.8333, 0.6667, 0.1794], ["N", 0.8333, 0.1667, 0.1794], ["Ga", 0.0, 0.5, 0.221], ["Ga", 0.1667, 0.8333, 0.221], ["Ga", 0.0, 0.0, 0.221], ["Ga", 0.1667, 0.3333, 0.221], ["Ga", 0.3333, 0.6667, 0.221], ["Ga", 0.3333, 0.1667, 0.221], ["Ga", 0.5, 0.5, 0.221], ["Ga", 0.6667, 0.8333, 0.221], ["Ga", 0.5, 0.0, 0.221], ["Ga", 0.6667, 0.3333, 0.221], ["Ga", 0.8333, 0.6667, 0.221], ["Ga", 0.8333, 0.1667, 0.221], ["N", 0.1667, 0.6667, 0.2347], ["N", 0.3333, 1.0, 0.2347], ["N", 0.1667, 0.1667, 0.2347], ["N", 0.3333, 0.5, 0.2347], ["N", 0.5, 0.8333, 0.2347], ["N", 0.5, 0.3333, 0.2347], ["N", 0.6667, 0.6667, 0.2347], ["N", 0.8333, 1.0, 0.2347], ["N", 0.6667, 0.1667, 0.2347], ["N", 0.8333, 0.5, 0.2347], ["N", 0.0, 0.8333, 0.2347], ["N", 1.0, 0.3333, 0.2347], ["H", 0.3333, 1.0, 0.2564], ["H", 0.1667, 0.1667, 0.2564], ["H", 0.3333, 0.5, 0.2564], ["H", 0.5, 0.8333, 0.2564], ["H", 0.6667, 0.6667, 0.2564], ["H", 0.6667, 0.1667, 0.2564], ["H", 0.8333, 0.5, 0.2564], ["H", 0.0, 0.8333, 0.2564], ["H", 1.0, 0.3333, 0.2564], ["La", 0.9455, 0.9203, 0.9025], ["La", 0.3867, 0.0152, 0.9271], ["O", 0.7994, 0.6156, 0.6943], ["O", 0.2795, 0.5715, 0.7284], ["Ga", 0.8341, 0.4986, 0.9487], ["Ga", 0.4894, 0.5249, 0.7954], ["O", 0.2177, 0.7532, 0.687], ["O", 0.7008, 0.1047, 0.7235], ["O", 0.4373, 0.6556, 0.8862], ["O", 0.0887, 0.1736, 0.7797], ["O", 0.9029, 0.1367, 0.829], ["Ga", 0.0836, 0.4787, 0.7146], ["O", 0.7558, 0.6389, 0.7588], ["Ga", 0.1752, 0.9597, 0.8551], ["Ga", 0.6855, 0.679, 0.9498], ["O", 0.5283, 0.8279, 0.7401], ["O", 0.6508, 0.3285, 0.6364], ["O", 0.1892, 0.0838, 0.9144], ["La", 0.9716, 0.3068, 0.9266], ["O", 0.8952, 0.3735, 0.69], ["Ga", 0.745, 0.0787, 0.7601], ["O", 0.7319, 0.3122, 0.8225], ["O", 0.1734, 0.8376, 0.6372], ["O", 0.5248, 0.5286, 0.9629], ["O", 0.8703, 0.8328, 0.8098], ["Ga", 0.7232, 0.2727, 0.7057], ["O", 0.0378, 0.321, 0.7362], ["Ga", 0.7215, 0.027, 0.8793], ["Ga", 0.8605, 0.015, 0.6551], ["Ga", 0.6878, 0.5408, 0.7248], ["Ga", 0.1896, 0.6736, 0.942], ["O", 0.0091, 0.9931, 0.6369], ["O", 0.5478, 0.1781, 0.6883], ["O", 0.6966, 0.3355, 0.9621], ["O", 0.325, 0.6739, 0.6354], ["O", 0.825, 0.145, 0.9611], ["O", 0.3345, 0.1536, 0.963], ["Ga", 0.9948, 0.3135, 0.6574], ["Ga", 0.2746, 0.2349, 0.7811], ["Ga", 0.1719, 0.1397, 0.9505], ["O", 0.592, 0.7248, 0.7924], ["O", 0.0383, 0.8044, 0.8742], ["O", 0.5257, 0.5348, 0.7123], ["Ga", 0.352, 0.45, 0.7288], ["La", 0.4729, 0.1831, 0.8232], ["Ga", 0.1284, 0.8125, 0.7163], ["O", 0.0739, 0.9039, 0.7433], ["O", 0.3499, 0.1016, 0.8712], ["O", 0.1053, 0.4304, 0.8047], ["O", 0.2742, 0.7933, 0.9088], ["La", 0.9634, 0.6019, 0.6655], ["O", 0.3702, 0.1418, 0.7741], ["O", 0.7075, 0.8615, 0.6362], ["O", 0.2357, 0.3323, 0.8879], ["La", 0.7902, 0.4552, 0.7813], ["La", 0.1541, 0.8286, 0.7819], ["O", 0.9848, 0.4581, 0.6345], ["O", 0.2522, 0.9493, 0.8225], ["Ga", 0.345, 0.8267, 0.6564], ["O", 0.0003, 0.994, 0.9596], ["O", 0.6098, 0.9937, 0.911], ["O", 0.8156, 0.9597, 0.7558], ["O", 0.4887, 0.3594, 0.9073], ["La", 0.0219, 0.0835, 0.7215], ["La", 0.5968, 0.6627, 0.8532], ["O", 0.9789, 0.6275, 0.8062], ["Ga", 0.2867, 0.4993, 0.6498], ["La", 0.3684, 0.5008, 0.9258], ["Ga", 0.7498, 0.1544, 0.8191], ["Ga", 0.5043, 0.8234, 0.779], ["O", 0.5147, 0.9887, 0.9637], ["O", 0.3259, 0.7455, 0.7921], ["O", 0.1574, 0.4622, 0.679], ["O", 0.9821, 0.1619, 0.6797], ["O", 0.1946, 0.8289, 0.9596], ["O", 0.8269, 0.473, 0.9099], ["Ga", 0.777, 0.799, 0.7754], ["La", 0.9379, 0.5825, 0.8519], ["O", 0.3048, 0.8793, 0.7366], ["La", 0.6597, 0.6688, 0.6654], ["O", 0.8952, 0.1161, 0.8988], ["O", 0.8292, 0.66, 0.6366], ["O", 0.2701, 0.2576, 0.7238], ["O", 0.3603, 0.4246, 0.7687], ["Ga", 0.6402, 0.9246, 0.7076], ["O", 0.3321, 0.1452, 0.6384], ["O", 0.0078, 0.5201, 0.9602], ["O", 0.6148, 0.0116, 0.7899], ["O", 0.8464, 0.2426, 0.7799], ["O", 0.8327, 0.6576, 0.9627], ["O", 0.3185, 0.6399, 0.9608], ["O", 0.5947, 0.4504, 0.8058], ["O", 0.4552, 0.5104, 0.6387], ["Ga", 0.6664, 0.9902, 0.947], ["O", 0.0391, 0.6165, 0.7275], ["O", 0.3096, 0.2559, 0.821], ["O", 0.1801, 0.6113, 0.8512], ["O", 0.6366, 0.0635, 0.8507], ["O", 0.7093, 0.5401, 0.862], ["O", 0.7783, 0.9048, 0.6915], ["Ga", 0.9002, 0.9716, 0.8337], ["O", 0.8453, 0.16, 0.6362], ["Ga", 0.2761, 0.6637, 0.8847], ["Ga", 0.3543, 0.7579, 0.7178], ["Ga", 0.6717, 0.4855, 0.8989], ["La", 0.1475, 0.2944, 0.8411], ["O", 0.163, 0.9776, 0.6913], ["Ga", 0.1642, 0.993, 0.6524], ["La", 0.3809, 0.1268, 0.7246], ["O", 0.1585, 0.5268, 0.9129], ["O", 0.0636, 0.0449, 0.8559], ["O", 0.478, 0.8324, 0.6862], ["O", 0.3829, 0.5421, 0.826], ["O", 0.6794, 0.8363, 0.9617], ["O", 0.1546, 0.3355, 0.6335], ["Ga", 0.5107, 0.1698, 0.6501], ["Ga", 0.2533, 0.598, 0.8161], ["O", 0.4766, 0.9926, 0.6374], ["Ga", 0.0394, 0.3099, 0.7745], ["Ga", 0.3209, 0.2283, 0.8906], ["O", 0.7693, 0.89, 0.8651], ["O", 0.6984, 0.6648, 0.9116], ["O", 0.6723, 0.3639, 0.7336], ["O", 0.1657, 0.3065, 0.9575]]}, "structure_after_r2scan": {"lattice_angstrom": [[9.567, 5.524, 0.0], [-9.567, 5.524, 0.0], [0.0, 0.0, 47.0]], "sites_fractional": [["Ga", 0.9964, 0.4933, 0.596], ["Ga", 0.164, 0.8328, 0.5967], ["Ga", 0.9983, 0.9984, 0.5968], ["Ga", 0.1605, 0.3306, 0.5947], ["Ga", 0.3313, 0.6696, 0.5954], ["Ga", 0.3322, 0.1672, 0.5973], ["Ga", 0.4908, 0.5004, 0.5987], ["Ga", 0.6713, 0.8388, 0.5974], ["Ga", 0.4974, 0.9992, 0.5968], ["Ga", 0.6668, 0.3369, 0.5974], ["Ga", 0.8304, 0.6654, 0.5974], ["Ga", 0.8319, 0.1671, 0.5968], ["N", 0.1629, 0.6663, 0.5832], ["N", 0.3315, 0.0001, 0.5832], ["N", 0.1662, 0.1649, 0.5834], ["N", 0.3287, 0.5013, 0.5828], ["N", 0.5014, 0.8353, 0.5837], ["N", 0.496, 0.3363, 0.5843], ["N", 0.6613, 0.6652, 0.5844], ["N", 0.8357, 0.0024, 0.5827], ["N", 0.6637, 0.166, 0.5838], ["N", 0.8322, 0.5002, 0.583], ["N", 0.9978, 0.8323, 0.5833], ["N", 0.9955, 0.3297, 0.5814], ["Ga", 0.1657, 0.6665, 0.5417], ["Ga", 0.3332, 0.0001, 0.5418], ["Ga", 0.1667, 0.166, 0.5418], ["Ga", 0.3334, 0.5003, 0.5416], ["Ga", 0.5009, 0.8341, 0.5419], ["Ga", 0.4995, 0.3341, 0.5424], ["Ga", 0.6657, 0.6661, 0.5426], ["Ga", 0.834, 0.0006, 0.5417], ["Ga", 0.6666, 0.1668, 0.5422], ["Ga", 0.8331, 0.5001, 0.5419], ["Ga", 0.9995, 0.833, 0.5419], ["Ga", 0.999, 0.3327, 0.541], ["N", 0.0, 0.5, 0.5281], ["N", 0.1667, 0.8333, 0.5281], ["N", 0.0, 0.0, 0.5281], ["N", 0.1667, 0.3333, 0.5281], ["N", 0.3333, 0.6667, 0.5281], ["N", 0.3333, 0.1667, 0.5281], ["N", 0.5, 0.5, 0.5281], ["N", 0.6667, 0.8333, 0.5281], ["N", 0.5, 0.0, 0.5281], ["N", 0.6667, 0.3333, 0.5281], ["N", 0.8333, 0.6667, 0.5281], ["N", 0.8333, 0.1667, 0.5281], ["Ga", 0.0, 0.5, 0.4865], ["Ga", 0.1667, 0.8333, 0.4865], ["Ga", 0.0, 0.0, 0.4865], ["Ga", 0.1667, 0.3333, 0.4865], ["Ga", 0.3333, 0.6667, 0.4865], ["Ga", 0.3333, 0.1667, 0.4865], ["Ga", 0.5, 0.5, 0.4865], ["Ga", 0.6667, 0.8333, 0.4865], ["Ga", 0.5, 0.0, 0.4865], ["Ga", 0.6667, 0.3333, 0.4865], ["Ga", 0.8333, 0.6667, 0.4865], ["Ga", 0.8333, 0.1667, 0.4865], ["N", 0.1667, 0.6667, 0.4728], ["N", 0.3333, 1.0, 0.4728], ["N", 0.1667, 0.1667, 0.4728], ["N", 0.3333, 0.5, 0.4728], ["N", 0.5, 0.8333, 0.4728], ["N", 0.5, 0.3333, 0.4728], ["N", 0.6667, 0.6667, 0.4728], ["N", 0.8333, 1.0, 0.4728], ["N", 0.6667, 0.1667, 0.4728], ["N", 0.8333, 0.5, 0.4728], ["N", 0.0, 0.8333, 0.4728], ["N", 1.0, 0.3333, 0.4728], ["Ga", 0.1667, 0.6667, 0.4312], ["Ga", 0.3333, 1.0, 0.4312], ["Ga", 0.1667, 0.1667, 0.4312], ["Ga", 0.3333, 0.5, 0.4312], ["Ga", 0.5, 0.8333, 0.4312], ["Ga", 0.5, 0.3333, 0.4312], ["Ga", 0.6667, 0.6667, 0.4312], ["Ga", 0.8333, 1.0, 0.4312], ["Ga", 0.6667, 0.1667, 0.4312], ["Ga", 0.8333, 0.5, 0.4312], ["Ga", 0.0, 0.8333, 0.4312], ["Ga", 1.0, 0.3333, 0.4312], ["N", 0.0, 0.5, 0.4176], ["N", 0.1667, 0.8333, 0.4176], ["N", 0.0, 0.0, 0.4176], ["N", 0.1667, 0.3333, 0.4176], ["N", 0.3333, 0.6667, 0.4176], ["N", 0.3333, 0.1667, 0.4176], ["N", 0.5, 0.5, 0.4176], ["N", 0.6667, 0.8333, 0.4176], ["N", 0.5, 0.0, 0.4176], ["N", 0.6667, 0.3333, 0.4176], ["N", 0.8333, 0.6667, 0.4176], ["N", 0.8333, 0.1667, 0.4176], ["Ga", 0.0, 0.5, 0.3759], ["Ga", 0.1667, 0.8333, 0.3759], ["Ga", 0.0, 0.0, 0.3759], ["Ga", 0.1667, 0.3333, 0.3759], ["Ga", 0.3333, 0.6667, 0.3759], ["Ga", 0.3333, 0.1667, 0.3759], ["Ga", 0.5, 0.5, 0.3759], ["Ga", 0.6667, 0.8333, 0.3759], ["Ga", 0.5, 0.0, 0.3759], ["Ga", 0.6667, 0.3333, 0.3759], ["Ga", 0.8333, 0.6667, 0.3759], ["Ga", 0.8333, 0.1667, 0.3759], ["N", 0.1667, 0.6667, 0.3623], ["N", 0.3333, 1.0, 0.3623], ["N", 0.1667, 0.1667, 0.3623], ["N", 0.3333, 0.5, 0.3623], ["N", 0.5, 0.8333, 0.3623], ["N", 0.5, 0.3333, 0.3623], ["N", 0.6667, 0.6667, 0.3623], ["N", 0.8333, 1.0, 0.3623], ["N", 0.6667, 0.1667, 0.3623], ["N", 0.8333, 0.5, 0.3623], ["N", 0.0, 0.8333, 0.3623], ["N", 1.0, 0.3333, 0.3623], ["H", 0.3333, 1.0, 0.3406], ["H", 0.1667, 0.1667, 0.3406], ["H", 0.3333, 0.5, 0.3406], ["H", 0.5, 0.8333, 0.3406], ["H", 0.6667, 0.6667, 0.3406], ["H", 0.6667, 0.1667, 0.3406], ["H", 0.8333, 0.5, 0.3406], ["H", 0.0, 0.8333, 0.3406], ["H", 1.0, 0.3333, 0.3406], ["Ga", 0.0042, 0.504, 0.0005], ["Ga", 0.1719, 0.8352, 0.9984], ["Ga", 0.9964, 0.9961, 0.9993], ["Ga", 0.17, 0.3323, 0.9989], ["Ga", 0.3342, 0.6654, 0.9993], ["Ga", 0.3394, 0.1665, 0.0017], ["Ga", 0.5045, 0.5018, 0.0008], ["Ga", 0.6682, 0.8357, 0.0019], ["Ga", 0.5013, 0.9991, 0.0016], ["Ga", 0.6684, 0.3317, 0.9998], ["Ga", 0.8389, 0.6677, 0.0025], ["Ga", 0.8327, 0.1662, 1.0], ["N", 0.1696, 0.6682, 0.0137], ["N", 0.3354, 0.9986, 0.0144], ["N", 0.167, 0.1651, 0.0131], ["N", 0.3345, 0.4981, 0.0131], ["N", 0.4997, 0.83, 0.0141], ["N", 0.5041, 0.3357, 0.0139], ["N", 0.6716, 0.6701, 0.0143], ["N", 0.835, 0.0014, 0.0141], ["N", 0.6685, 0.1666, 0.0144], ["N", 0.8366, 0.4999, 0.0143], ["N", 0.0054, 0.8352, 0.0134], ["N", 0.003, 0.3343, 0.012], ["Ga", 0.1673, 0.6675, 0.055], ["Ga", 0.3331, 0.9991, 0.0555], ["Ga", 0.1664, 0.1665, 0.0548], ["Ga", 0.3331, 0.4997, 0.0549], ["Ga", 0.4994, 0.8325, 0.0555], ["Ga", 0.5009, 0.3337, 0.0553], ["Ga", 0.6672, 0.6672, 0.0557], ["Ga", 0.834, 0.0005, 0.0554], ["Ga", 0.667, 0.1669, 0.0554], ["Ga", 0.8336, 0.4995, 0.0556], ["Ga", 0.0018, 0.8343, 0.0551], ["Ga", 0.0006, 0.3335, 0.0546], ["N", 0.0, 0.5, 0.0689], ["N", 0.1667, 0.8333, 0.0689], ["N", 0.0, 0.0, 0.0689], ["N", 0.1667, 0.3333, 0.0689], ["N", 0.3333, 0.6667, 0.0689], ["N", 0.3333, 0.1667, 0.0689], ["N", 0.5, 0.5, 0.0689], ["N", 0.6667, 0.8333, 0.0689], ["N", 0.5, 0.0, 0.0689], ["N", 0.6667, 0.3333, 0.0689], ["N", 0.8333, 0.6667, 0.0689], ["N", 0.8333, 0.1667, 0.0689], ["Ga", 0.0, 0.5, 0.1105], ["Ga", 0.1667, 0.8333, 0.1105], ["Ga", 0.0, 0.0, 0.1105], ["Ga", 0.1667, 0.3333, 0.1105], ["Ga", 0.3333, 0.6667, 0.1105], ["Ga", 0.3333, 0.1667, 0.1105], ["Ga", 0.5, 0.5, 0.1105], ["Ga", 0.6667, 0.8333, 0.1105], ["Ga", 0.5, 0.0, 0.1105], ["Ga", 0.6667, 0.3333, 0.1105], ["Ga", 0.8333, 0.6667, 0.1105], ["Ga", 0.8333, 0.1667, 0.1105], ["N", 0.1667, 0.6667, 0.1241], ["N", 0.3333, 1.0, 0.1241], ["N", 0.1667, 0.1667, 0.1241], ["N", 0.3333, 0.5, 0.1241], ["N", 0.5, 0.8333, 0.1241], ["N", 0.5, 0.3333, 0.1241], ["N", 0.6667, 0.6667, 0.1241], ["N", 0.8333, 1.0, 0.1241], ["N", 0.6667, 0.1667, 0.1241], ["N", 0.8333, 0.5, 0.1241], ["N", 0.0, 0.8333, 0.1241], ["N", 1.0, 0.3333, 0.1241], ["Ga", 0.1667, 0.6667, 0.1658], ["Ga", 0.3333, 1.0, 0.1658], ["Ga", 0.1667, 0.1667, 0.1658], ["Ga", 0.3333, 0.5, 0.1658], ["Ga", 0.5, 0.8333, 0.1658], ["Ga", 0.5, 0.3333, 0.1658], ["Ga", 0.6667, 0.6667, 0.1658], ["Ga", 0.8333, 1.0, 0.1658], ["Ga", 0.6667, 0.1667, 0.1658], ["Ga", 0.8333, 0.5, 0.1658], ["Ga", 0.0, 0.8333, 0.1658], ["Ga", 1.0, 0.3333, 0.1658], ["N", 0.0, 0.5, 0.1794], ["N", 0.1667, 0.8333, 0.1794], ["N", 0.0, 0.0, 0.1794], ["N", 0.1667, 0.3333, 0.1794], ["N", 0.3333, 0.6667, 0.1794], ["N", 0.3333, 0.1667, 0.1794], ["N", 0.5, 0.5, 0.1794], ["N", 0.6667, 0.8333, 0.1794], ["N", 0.5, 0.0, 0.1794], ["N", 0.6667, 0.3333, 0.1794], ["N", 0.8333, 0.6667, 0.1794], ["N", 0.8333, 0.1667, 0.1794], ["Ga", 0.0, 0.5, 0.221], ["Ga", 0.1667, 0.8333, 0.221], ["Ga", 0.0, 0.0, 0.221], ["Ga", 0.1667, 0.3333, 0.221], ["Ga", 0.3333, 0.6667, 0.221], ["Ga", 0.3333, 0.1667, 0.221], ["Ga", 0.5, 0.5, 0.221], ["Ga", 0.6667, 0.8333, 0.221], ["Ga", 0.5, 0.0, 0.221], ["Ga", 0.6667, 0.3333, 0.221], ["Ga", 0.8333, 0.6667, 0.221], ["Ga", 0.8333, 0.1667, 0.221], ["N", 0.1667, 0.6667, 0.2347], ["N", 0.3333, 1.0, 0.2347], ["N", 0.1667, 0.1667, 0.2347], ["N", 0.3333, 0.5, 0.2347], ["N", 0.5, 0.8333, 0.2347], ["N", 0.5, 0.3333, 0.2347], ["N", 0.6667, 0.6667, 0.2347], ["N", 0.8333, 1.0, 0.2347], ["N", 0.6667, 0.1667, 0.2347], ["N", 0.8333, 0.5, 0.2347], ["N", 0.0, 0.8333, 0.2347], ["N", 1.0, 0.3333, 0.2347], ["H", 0.3333, 1.0, 0.2564], ["H", 0.1667, 0.1667, 0.2564], ["H", 0.3333, 0.5, 0.2564], ["H", 0.5, 0.8333, 0.2564], ["H", 0.6667, 0.6667, 0.2564], ["H", 0.6667, 0.1667, 0.2564], ["H", 0.8333, 0.5, 0.2564], ["H", 0.0, 0.8333, 0.2564], ["H", 1.0, 0.3333, 0.2564], ["La", 0.9441, 0.9262, 0.9003], ["La", 0.3849, 0.0197, 0.9264], ["O", 0.8059, 0.6293, 0.6938], ["O", 0.2827, 0.5805, 0.7279], ["Ga", 0.83, 0.4991, 0.9479], ["Ga", 0.5017, 0.5435, 0.7942], ["O", 0.2236, 0.7633, 0.6869], ["O", 0.7012, 0.1149, 0.7229], ["O", 0.4315, 0.6657, 0.8864], ["O", 0.0974, 0.1883, 0.7792], ["O", 0.9111, 0.1554, 0.8282], ["Ga", 0.0878, 0.4874, 0.7141], ["O", 0.759, 0.6529, 0.7577], ["Ga", 0.1808, 0.9747, 0.8549], ["Ga", 0.688, 0.6876, 0.9493], ["O", 0.5303, 0.8374, 0.7405], ["O", 0.6495, 0.3281, 0.6356], ["O", 0.1863, 0.0916, 0.9142], ["La", 0.9834, 0.307, 0.9265], ["O", 0.8965, 0.3797, 0.6889], ["Ga", 0.7513, 0.0956, 0.7594], ["O", 0.75, 0.3384, 0.8225], ["O", 0.1697, 0.8398, 0.6367], ["O", 0.526, 0.537, 0.9622], ["O", 0.8955, 0.8633, 0.8062], ["Ga", 0.7251, 0.2816, 0.7048], ["O", 0.0405, 0.329, 0.7354], ["Ga", 0.7211, 0.0391, 0.8779], ["Ga", 0.8601, 0.0202, 0.655], ["Ga", 0.6923, 0.5529, 0.7239], ["Ga", 0.1828, 0.6775, 0.9417], ["O", 0.0086, 0.9962, 0.6368], ["O", 0.5477, 0.1861, 0.688], ["O", 0.6873, 0.3405, 0.9616], ["O", 0.3279, 0.6776, 0.6354], ["O", 0.8233, 0.1511, 0.9606], ["O", 0.3345, 0.1557, 0.9628], ["Ga", 0.9951, 0.3196, 0.6574], ["Ga", 0.2836, 0.2521, 0.7814], ["Ga", 0.1713, 0.1417, 0.9508], ["O", 0.6053, 0.7432, 0.7921], ["O", 0.0388, 0.8166, 0.8727], ["O", 0.5301, 0.5457, 0.7113], ["Ga", 0.3572, 0.4608, 0.7283], ["La", 0.4829, 0.2042, 0.824], ["Ga", 0.1298, 0.82, 0.7164], ["O", 0.0725, 0.9096, 0.7433], ["O", 0.3529, 0.1176, 0.872], ["O", 0.1135, 0.4445, 0.8034], ["O", 0.2684, 0.8006, 0.9084], ["La", 0.9687, 0.6119, 0.6652], ["O", 0.3728, 0.1526, 0.7746], ["O", 0.7078, 0.8665, 0.6356], ["O", 0.2234, 0.3385, 0.8896], ["La", 0.798, 0.4717, 0.7796], ["La", 0.1627, 0.853, 0.7826], ["O", 0.9869, 0.4646, 0.6343], ["O", 0.2668, 0.969, 0.8233], ["Ga", 0.3528, 0.8301, 0.6571], ["O", 0.999, 0.9988, 0.9599], ["O", 0.6086, 0.9998, 0.9099], ["O", 0.8184, 0.9743, 0.7536], ["O", 0.4861, 0.3834, 0.9047], ["La", 0.0282, 0.0929, 0.7208], ["La", 0.5917, 0.6739, 0.8543], ["O", 0.9843, 0.6439, 0.8053], ["Ga", 0.2889, 0.5019, 0.6499], ["La", 0.3681, 0.5132, 0.9258], ["Ga", 0.7603, 0.176, 0.8182], ["Ga", 0.5132, 0.8397, 0.7795], ["O", 0.5134, 0.9936, 0.963], ["O", 0.3341, 0.7634, 0.7922], ["O", 0.1605, 0.4678, 0.6787], ["O", 0.9835, 0.1679, 0.6793], ["O", 0.1906, 0.8324, 0.9596], ["O", 0.8228, 0.4826, 0.9091], ["Ga", 0.7886, 0.8173, 0.7737], ["La", 0.9354, 0.5872, 0.8503], ["O", 0.3056, 0.8886, 0.7366], ["La", 0.6612, 0.6752, 0.665], ["O", 0.8935, 0.1231, 0.8974], ["O", 0.8278, 0.6607, 0.636], ["O", 0.277, 0.2687, 0.7232], ["O", 0.3703, 0.4398, 0.768], ["Ga", 0.645, 0.9322, 0.7084], ["O", 0.3311, 0.1467, 0.638], ["O", 0.003, 0.5213, 0.96], ["O", 0.6236, 0.0288, 0.7897], ["O", 0.8529, 0.2592, 0.7791], ["O", 0.8312, 0.6603, 0.9623], ["O", 0.3129, 0.6442, 0.9605], ["O", 0.5983, 0.4577, 0.8035], ["O", 0.4579, 0.5151, 0.6382], ["Ga", 0.6656, 0.9969, 0.946], ["O", 0.0389, 0.6227, 0.7258], ["O", 0.3158, 0.2735, 0.8215], ["O", 0.1786, 0.613, 0.8504], ["O", 0.6438, 0.0882, 0.8499], ["O", 0.7096, 0.5543, 0.8609], ["O", 0.7794, 0.9115, 0.6909], ["Ga", 0.9072, 0.9885, 0.8318], ["O", 0.8469, 0.165, 0.6357], ["Ga", 0.268, 0.6696, 0.8844], ["Ga", 0.3573, 0.7678, 0.7182], ["Ga", 0.6731, 0.5011, 0.8979], ["La", 0.1527, 0.3109, 0.8406], ["O", 0.1641, 0.9828, 0.6913], ["Ga", 0.1634, 0.9948, 0.6523], ["La", 0.3854, 0.1364, 0.7249], ["O", 0.1519, 0.5347, 0.9125], ["O", 0.068, 0.059, 0.8549], ["O", 0.4832, 0.8386, 0.6865], ["O", 0.3912, 0.5593, 0.8247], ["O", 0.6783, 0.8429, 0.9612], ["O", 0.1553, 0.3407, 0.6333], ["Ga", 0.5088, 0.1721, 0.65], ["Ga", 0.2587, 0.6122, 0.815], ["O", 0.4762, 0.995, 0.6372], ["Ga", 0.0455, 0.3219, 0.7737], ["Ga", 0.3159, 0.2398, 0.891], ["O", 0.769, 0.904, 0.862], ["O", 0.7028, 0.6815, 0.9108], ["O", 0.6763, 0.3756, 0.7326], ["O", 0.1703, 0.3113, 0.9579]]}, "definitions": "The barrier for holes is the channel's valence edge less the insulator's, and that for electrons is the insulator's conduction edge less the channel's. By our own rule, the glass's valence edge passes over one filled level for every 20 anions, which in oxides usually puts it 0.2 to 0.7 eV under the highest, and with nitrogen can put it further. Its conduction edge passes over up to as many empty levels that are spread over fewer than ten atoms.", "run_times": ["r²SCAN and HSE06 on the channel's crystal (4 atoms): 11 s on 16 vCPUs (Intel Xeon).", "melt, quench and vibrations of the glass with PET-MAD, 6 runs (110 atoms): 2,266 to 2,457 s each on 4 vCPUs (AMD EPYC).", "r²SCAN relaxation of the glass in the DFT code, 6 runs (110 atoms): 172 to 294 s each on 16 vCPUs (AMD EPYC, Intel Xeon).", "levels of the glass in the DFT code, once with HSE06 and twice with dielectric-dependent PBE0, 6 runs (110 atoms): 344 to 837 s each on 16 vCPUs (AMD EPYC, Intel Xeon).", "melt and quench of the insulator on the channel with PET-MAD, 10 runs (292 atoms): 1,285 to 3,091 s each on 16 vCPUs (AMD EPYC).", "r²SCAN relaxation of the stack in the DFT code, 10 runs (382 atoms): 382 to 869 s each on 16 vCPUs (Intel Xeon)."]}